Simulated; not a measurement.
{"formula": "FrNb(PO4)2", "space_group": "C2/m", "property": "relaxed structure and formation energy", "method": {"name": "r²SCAN", "program": "dft", "known_error": "On oxides and halides in our tests, it missed measured formation enthalpies by 0.07 eV per atom and volumes by 1% on average."}, "notes": ["A learned potential took the relaxation's first steps, and DFT finished it. No distortion of lower symmetry was looked for, except any that an order of spins or orbitals brings, so the crystal may be unstable against one.", "The values with spin–orbit coupling rest on a further run, with no atom moved. All the others leave it out.", "The hull is built from a list of measured and predicted phases of these elements, in the same method. Most of those were relaxed by a learned potential and then loosely by DFT, which in a few left the potential's cell as it was.", "A label such as O1 counts that element's sites, in the structure's order.", "Nearly all the compounds of Fr from which the hull is built are copies of like elements' compounds, so a missing competing phase is likelier than usual.", "Francium has no stable isotope, so this crystal is radioactive.", "In a wide-gap oxide of Ti, V, Nb, Ta, Mo or W, the gap in r²SCAN is typically 0 to 15% below the measured edge of absorption, by our tests."], "values": {"formation_energy_eV_per_atom": -2.603, "energy_above_hull_meV_per_atom": 0, "band_gap_eV": 3.15, "gap_is_direct": false, "least_direct_gap_eV": 3.27, "density_g_per_cm3": 4.02, "volume_Å3_per_atom": 17.4, "magnetic_order": "none", "formation_energy_with_spin_orbit_eV_per_atom": -2.603, "band_gap_with_spin_orbit_eV": 3.13, "least_direct_gap_with_spin_orbit_eV": 3.25, "dimensions_of_bonding": 3, "is_polar": false, "nearest_neighbours_Å": {"P–O": 1.48, "Nb–O": 1.94, "Fr–O": 3.23}, "neighbours": {"Fr": "10 O (2 at 3.23, 4 at 3.32 and 4 at 3.52 Å)", "Nb": "6 O (2 at 1.94 and 4 at 1.97 Å) [NbO₆ octahedron]", "P": "4 O (1 at 1.48 and 3 at 1.56 Å)", "O1": "1 P at 1.56 Å and 1 Nb at 1.94 Å (P–O–Nb 164°)", "O2": "1 P at 1.48 Å and 3 Fr (1 at 3.23 and 2 at 3.32 Å)", "O3": "1 P at 1.56 Å, 1 Nb at 1.97 Å (P–O–Nb 151°) and 1 Fr at 3.52 Å"}, "lowest_mixture_of_other_formulas": [{"formula": "NbO(PO4)", "space_group": "P2_1/c", "share_of_atoms": 0.583, "formation_energy_eV_per_atom": -2.694, "structure_is_from": "the Materials Project"}, {"formula": "FrPO3", "space_group": "P2_1/c", "share_of_atoms": 0.417, "formation_energy_eV_per_atom": -2.415, "structure_is_by_analogy": true}], "energy_above_that_mixture_meV_per_atom": -25}, "structure": {"cell": {"a": 8.768, "b": 5.263, "c": 9.067, "beta": 93.38}, "sites": [["Fr", "2a", 0, 0, 0], ["Nb", "2c", 0, 0, 0.5], ["P", "4i", 0.356, 0, 0.688], ["O", "4i", 0.2101, 0, 0.5809], ["O", "4i", 0.3227, 0, 0.846], ["O", "8j", 0.0498, 0.2641, 0.3558]], "relaxed_in": "r²SCAN", "before_relaxation": {"source": "a guess, made by putting other elements into another crystal's structure, with its cell estimated from like compounds, by learned potentials and a fit to DFT's volumes", "space_group": "C2/m", "cell": {"a": 8.811, "b": 5.272, "c": 8.893, "beta": 93.28}, "sites": [["Fr", "2a", 0, 0, 0], ["Nb", "2c", 0, 0, 0.5], ["P", "4i", 0.3552, 0, 0.6926], ["O", "4i", 0.2104, 0, 0.5815], ["O", "4i", 0.3201, 0, 0.8541], ["O", "8j", 0.0497, 0.2635, 0.3513]]}}, "notes_on_the_results": {"notes": ["Through its 6 O, Nb shares corners with 6 P. Through its 4 O, P shares corners with 3 Nb. That count leaves out Fr.", "The formation energy is relative to bcc Fr (a calculated form, as the solid has never been made), bcc Nb, black P (measured enthalpies usually start from red P or else from white P, which lies higher) and O₂ molecules.", "Another structure of this formula, one built by analogy with a form of CsNbP₂O₈, in space group P2_1/c, lies 15 meV per atom above the crystal.", "The relaxed crystal is itself among the listed phases, one built by analogy with a form of CsNbP₂O₈.", "No moments survive from a start with parallel spins.", "The band gap is indirect, from the zone-boundary point k = (1, 0, −0.5) to Γ. The least direct gap lies at the zone-boundary point k = (0, 0, 0.5). Here k is in the reciprocal axes of the conventional cell."]}, "run_times": {"relaxation_and_ground_state": ["The learned potential PET-MAD, first guess at the structure, which DFT may not use (12 atoms): 13 s on 4 vCPUs (AMD EPYC).", "r²SCAN single point, 3 runs (12 atoms): from 21 s (36 k-points) to 65 s (50 k-points, spin-polarised) on 4 vCPUs (Intel Xeon), summing to 2.0 min.", "r²SCAN relaxation (12 atoms, 50 k-points, 6 steps): 93 s on 4 vCPUs (Intel Xeon).", "r²SCAN single point with band energies (12 atoms, 50 k-points, bands at 79 k-points): 7 s on 16 vCPUs (AMD EPYC).", "r²SCAN single point with band energies (12 atoms, 50 k-points, bands at 15 k-points): 26 s on 4 vCPUs (Intel Xeon).", "r²SCAN+SOC single point with band energies (12 atoms, 36 k-points, bands at 12 k-points): 38 s on 16 vCPUs (Intel Xeon).", "Together these used 29 vCPU-minutes."]}}